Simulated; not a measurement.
{"material": "amorphous SiO₂/largely crystalline HfO₂ with an oxide layer of 50% Ce and 50% W", "family": "dipole layers between amorphous silica and largely crystalline hafnia", "design": {"dopant": "Ce", "codopant": "W", "share": 50}, "added_cations_1e14_per_cm2": {"Ce": 3.63, "W": 3.63}, "method": "Learned potentials made this structure. NEP89 quenched the two films, and PET-MAD relaxed them, and then, with every mass set to 25 u, melted the middle of the stack at 5000 K, held it at 3200 K for 4.5 ps, cooled it to 1400 K in 9 ps and then to 100 K, and relaxed it. r²SCAN at 500 eV (PAW, Γ point, dipole correction) then relaxed it for up to 12 steps, towards 0.12 eV/Å. Atoms tagged 0 stayed where the potentials put them, and those tagged 2 moved as one body. The undoped stacks' and crystalline oxides' values were calculated beforehand in the DFT code, with the same PAW files. A threshold shift is the vacuum step of a blank, which is the same stack with a layer of HfO₂, less this stack's.", "check_against_measurements": "This method missed its check: for six elements, differences between mean shifts were 0.32 V off, where 0.25 was allowed and predicting no change gives 0.44. That supports a large change's direction, and not its size. The other quantities are unchecked. No measured shift was compared for Ce. No measured shift was compared for W.", "limits": "There is no silicon channel, gate metal or fixed charge, and the layer was put at the interface by hand. The potentials have no explicit long-range electrostatics. PET-MAD's energies favour large dipoles more than r²SCAN's do, so it probably exaggerates differences between layers. The slab's free faces can set its gap. The melt's height is fixed by an assumed volume for each oxide, which the added thickness mostly repeats.", "note": "This is one small glass. Its step scatters from glass to glass by 0.6 to 1.2 V, depending on the layer, so only the mean of many is a prediction. A state's shares are as the DFT code divides it among the atoms, and another division would give other shares.", "zero_of_the_shifts": "The blank only adds HfO₂ to HfO₂, which should shift nothing, yet its vacuum step lies 0.26 ± 0.05 V from that of the stack with no layer, for an unknown cause. So the zero of these shifts is unsure by about that much, and those from the blank were mostly more negative than the measured ones.", "threshold_shift_of_all_cells_V": {"mean": -0.465, "standard_error": 0.059, "cells": 124, "mean_from_the_stack_with_no_layer": -0.196}, "r2SCAN": {"vacuum_step_hafnia_less_silica_eV": -0.581, "slab_gap_eV": 0.989, "highest_filled_state_shares": {"O": 0.91, "Si": 0.0, "Hf": 0.07, "Ce": 0.02, "W": 0.0}, "lowest_empty_state_shares": {"O": 0.03, "Si": 0.0, "Hf": 0.0, "Ce": 0.96, "W": 0.0}, "threshold_shift_V": -0.837, "largest_force_left_eV_per_angstrom": 0.119, "dopants": {"Ce": {"effective_coordination_number": 4.71, "oxygen_bond_angstrom": 2.209, "share_of_its_oxygens_on_Si": 0.11, "share_of_its_oxygens_on_Hf": 0.61}, "W": {"effective_coordination_number": 4.81, "oxygen_bond_angstrom": 1.846, "share_of_its_oxygens_on_Si": 0.33, "share_of_its_oxygens_on_Hf": 0.38}}, "Si_O_Si_bridges": 40, "oxygens_on_one_Si": 16, "O_O_bonds": 0}, "structure_from_the_learned_potentials": {"cell_angstrom": [10.5, 10.5, 30.0], "elements": "O O O O O O Si O O O O O Si Si O O Si O O Si O O Si Si O O O Si O Si Si O O O O O Si O O O Si O O Si Si Si O Si Si Si Si Si O O Si Si O O O O O Si O O Si O O O O O O O Hf O Hf Hf O Hf Hf Hf O Hf O O O O O O O Hf Hf O Hf Hf O O O O Hf O O O Hf O O O O Hf O O O O O Hf O O O Hf Hf Hf O Hf O O O Hf Hf O O O O O O O O O O Hf Hf O O O Hf O Ce O O Ce O O W W O O Ce O O W O O O O O O O W O Ce O O O O", "tags": "1101110100001111010000111111010101100110101000101111100111111001100000012111212122221221212121112122112121121112211121111222212211221222212111221111111111111111111111111111", "positions_angstrom": [[6.774, 3.033, 11.357], [3.179, 4.228, 14.501], [5.738, 10.232, 6.171], [3.256, 8.606, 11.968], [3.75, 6.613, 13.57], [2.404, 0.276, 13.227], [6.43, 6.566, 7.4], [0.936, 4.215, 10.06], [1.25, 0.537, 7.284], [0.655, 1.933, 5.164], [3.642, 8.702, 6.609], [6.142, 5.999, 8.921], [6.68, 4.128, 12.551], [5.308, 7.132, 9.794], [10.042, 1.474, 9.048], [0.257, 8.524, 12.888], [0.728, 7.141, 7.8], [2.238, 1.855, 9.323], [9.621, 7.134, 5.254], [8.644, 1.46, 8.139], [10.139, 5.967, 7.558], [3.02, 0.403, 5.491], [3.466, 7.018, 12.05], [6.425, 9.916, 13.538], [10.179, 5.523, 11.645], [4.9, 2.331, 9.544], [8.892, 6.901, 13.641], [2.796, 10.11, 17.97], [0.461, 9.756, 5.059], [7.041, 9.584, 10.721], [0.999, 1.764, 8.321], [4.814, 6.626, 11.213], [2.16, 6.698, 7.148], [0.866, 6.919, 9.421], [7.628, 2.369, 9.047], [4.944, 6.432, 6.685], [1.363, 0.512, 5.668], [6.377, 0.546, 10.568], [7.825, 6.728, 16.273], [7.773, 0.113, 7.912], [3.73, 1.188, 9.439], [8.379, 9.39, 5.742], [4.93, 10.364, 13.134], [7.14, 9.61, 6.799], [4.124, 10.233, 6.549], [3.674, 7.267, 7.32], [2.427, 0.685, 19.187], [10.28, 2.947, 6.149], [0.961, 5.748, 10.557], [8.848, 6.392, 12.11], [3.554, 10.161, 12.284], [6.407, 2.088, 10.109], [0.149, 8.074, 18.467], [0.056, 8.493, 7.205], [9.87, 8.713, 5.752], [4.39, 5.212, 14.121], [1.264, 2.747, 12.536], [2.223, 6.183, 11.457], [5.179, 4.562, 12.852], [7.612, 5.353, 12.009], [0.775, 6.33, 14.367], [9.252, 5.818, 6.202], [8.962, 2.128, 6.687], [6.156, 8.501, 9.934], [10.284, 7.574, 14.168], [9.746, 4.379, 5.558], [3.961, 7.389, 8.915], [6.796, 8.162, 7.463], [7.65, 5.815, 6.607], [4.055, 0.388, 8.042], [0.745, 3.134, 7.464], [3.671, 0.347, 10.808], [5.163, 6.71, 23.411], [6.904, 8.21, 19.908], [4.619, 5.557, 17.27], [10.387, 7.851, 20.641], [5.163, 2.826, 24.884], [6.738, 9.759, 21.132], [3.413, 4.122, 24.514], [1.55, 4.874, 15.396], [1.663, 2.827, 24.887], [6.914, 9.374, 24.512], [10.413, 0.344, 23.126], [6.913, 2.873, 22.93], [8.98, 7.657, 11.13], [5.166, 8.079, 24.882], [5.163, 0.019, 24.936], [1.781, 2.953, 18.114], [3.411, 2.872, 22.93], [10.076, 9.561, 17.161], [3.413, 9.373, 24.512], [6.175, 5.444, 18.529], [6.911, 4.123, 24.514], [10.179, 4.463, 21.02], [5.564, 4.308, 21.019], [1.223, 9.39, 20.814], [3.413, 0.345, 23.123], [4.841, 9.391, 21.053], [8.661, 6.709, 23.412], [10.417, 8.123, 22.926], [0.161, 5.83, 19.693], [10.475, 2.762, 19.839], [10.414, 9.37, 24.513], [7.179, 3.434, 13.919], [3.414, 5.595, 23.125], [9.041, 9.387, 20.803], [5.683, 1.191, 21.304], [1.663, 6.709, 23.41], [8.284, 4.15, 20.566], [8.481, 1.372, 21.291], [5.393, 7.66, 17.252], [8.664, 8.078, 24.883], [8.663, 0.02, 24.941], [6.802, 2.719, 20.685], [1.809, 6.906, 21.31], [4.693, 6.731, 21.217], [10.414, 2.87, 22.932], [5.332, 1.891, 17.432], [10.218, 0.527, 20.548], [1.419, 6.405, 18.173], [9.425, 2.447, 13.602], [5.164, 1.46, 23.412], [3.414, 8.122, 22.928], [1.663, 5.268, 24.938], [5.163, 5.269, 24.939], [3.158, 8.465, 20.774], [1.663, 1.459, 23.414], [8.664, 2.828, 24.887], [6.67, 2.056, 18.832], [4.176, 0.247, 17.407], [8.66, 5.268, 24.94], [6.912, 5.595, 23.125], [3.774, 3.005, 19.913], [6.917, 8.123, 22.927], [1.663, 8.077, 24.881], [6.916, 0.347, 23.124], [1.664, 0.018, 24.94], [3.649, 4.945, 20.873], [10.412, 4.123, 24.516], [4.459, 3.586, 17.208], [1.465, 1.431, 21.334], [8.911, 6.577, 21.376], [8.665, 1.46, 23.415], [10.411, 5.595, 23.126], [6.842, 6.169, 20.28], [10.164, 0.522, 12.071], [8.498, 3.326, 16.237], [10.25, 2.956, 11.404], [0.398, 5.038, 17.135], [0.822, 9.404, 10.209], [2.094, 2.433, 19.809], [10.053, 9.352, 11.329], [6.405, 8.86, 14.776], [7.449, 0.615, 13.828], [10.173, 2.76, 17.441], [1.781, 4.06, 20.985], [2.939, 8.638, 18.721], [6.882, 8.133, 16.419], [5.301, 5.569, 15.388], [6.523, 1.637, 15.901], [8.567, 9.876, 10.258], [7.958, 9.301, 17.283], [1.559, 10.108, 16.908], [3.18, 5.729, 19.063], [10.122, 8.542, 15.431], [8.062, 2.104, 14.93], [2.677, 6.118, 16.573], [0.777, 1.218, 14.139], [0.898, 2.904, 15.536], [9.465, 0.962, 15.798], [9.983, 0.561, 18.565], [7.037, 9.116, 12.269]]}, "structure_after_r2SCAN": {"cell_angstrom": [10.5, 10.5, 30.0], "elements": "O O O O O O Si O O O O O Si Si O O Si O O Si O O Si Si O O O Si O Si Si O O O O O Si O O O Si O O Si Si Si O Si Si Si Si Si O O Si Si O O O O O Si O O Si O O O O O O O Hf O Hf Hf O Hf Hf Hf O Hf O O O O O O O Hf Hf O Hf Hf O O O O Hf O O O Hf O O O O Hf O O O O O Hf O O O Hf Hf Hf O Hf O O O Hf Hf O O O O O O O O O O Hf Hf O O O Hf O Ce O O Ce O O W W O O Ce O O W O O O O O O O W O Ce O O O O", "tags": "1101110100001111010000111111010101100110101000101111100111111001100000012111212122221221212121112122112121121112211121111222212211221222212111221111111111111111111111111111", "positions_angstrom": [[6.751, 3.098, 11.34], [3.197, 4.324, 14.56], [5.738, 10.232, 6.171], [3.345, 8.654, 11.976], [3.814, 6.679, 13.597], [2.44, 0.295, 13.244], [6.43, 6.566, 7.4], [0.994, 4.245, 10.119], [1.25, 0.537, 7.284], [0.655, 1.933, 5.164], [3.642, 8.702, 6.609], [6.142, 5.999, 8.921], [6.71, 4.174, 12.557], [5.316, 7.143, 9.794], [10.043, 1.473, 9.039], [0.288, 8.607, 12.927], [0.728, 7.141, 7.8], [2.246, 1.866, 9.31], [9.621, 7.134, 5.254], [8.644, 1.46, 8.139], [10.139, 5.967, 7.558], [3.02, 0.403, 5.491], [3.517, 7.064, 12.075], [6.472, 10.003, 13.543], [10.223, 5.554, 11.678], [4.913, 2.347, 9.521], [8.96, 6.953, 13.685], [2.793, 10.267, 18.068], [0.461, 9.756, 5.059], [7.069, 9.608, 10.73], [0.999, 1.764, 8.321], [4.836, 6.627, 11.214], [2.16, 6.698, 7.148], [0.869, 6.924, 9.423], [7.632, 2.382, 9.037], [4.944, 6.432, 6.685], [1.363, 0.512, 5.668], [6.417, 0.578, 10.572], [7.845, 6.816, 16.26], [7.773, 0.113, 7.912], [3.741, 1.205, 9.429], [8.379, 9.39, 5.742], [4.986, 10.464, 13.118], [7.14, 9.61, 6.799], [4.124, 10.233, 6.549], [3.674, 7.267, 7.32], [2.422, 0.824, 19.297], [10.28, 2.947, 6.149], [0.999, 5.792, 10.592], [8.902, 6.435, 12.157], [3.602, 10.214, 12.292], [6.415, 2.12, 10.106], [0.152, 8.207, 18.526], [0.056, 8.493, 7.205], [9.87, 8.713, 5.752], [4.431, 5.285, 14.186], [1.354, 2.77, 12.596], [2.244, 6.26, 11.496], [5.231, 4.618, 12.932], [7.669, 5.389, 12.039], [0.839, 6.44, 14.441], [9.252, 5.818, 6.202], [8.962, 2.128, 6.687], [6.177, 8.512, 9.958], [10.331, 7.671, 14.222], [9.746, 4.379, 5.558], [3.961, 7.389, 8.915], [6.796, 8.162, 7.463], [7.65, 5.815, 6.607], [4.055, 0.388, 8.042], [0.745, 3.134, 7.464], [3.688, 0.387, 10.809], [5.086, 6.903, 23.502], [6.796, 8.436, 19.983], [4.652, 5.65, 17.37], [10.341, 8.012, 20.718], [5.085, 3.019, 24.975], [6.662, 9.971, 21.222], [3.335, 4.315, 24.605], [1.592, 4.985, 15.49], [1.586, 3.02, 24.978], [6.837, 9.566, 24.603], [10.336, 0.536, 23.217], [6.835, 3.065, 23.021], [9.028, 7.695, 11.176], [5.088, 8.271, 24.973], [5.085, 0.211, 25.027], [1.785, 3.078, 18.208], [3.334, 3.064, 23.02], [10.092, 9.676, 17.229], [3.336, 9.566, 24.603], [6.205, 5.561, 18.614], [6.833, 4.315, 24.605], [10.121, 4.617, 21.112], [5.508, 4.505, 21.118], [1.155, 9.553, 20.884], [3.336, 0.537, 23.214], [4.766, 9.591, 21.203], [8.584, 6.901, 23.503], [10.339, 8.316, 23.017], [0.119, 5.967, 19.766], [10.425, 2.915, 19.901], [10.336, 9.563, 24.604], [7.25, 3.463, 13.898], [3.337, 5.788, 23.216], [8.987, 9.543, 20.858], [5.602, 1.401, 21.404], [1.585, 6.901, 23.501], [8.231, 4.318, 20.674], [8.397, 1.526, 21.372], [5.418, 7.763, 17.291], [8.586, 8.27, 24.974], [8.585, 0.212, 25.032], [6.735, 2.908, 20.773], [1.746, 7.068, 21.395], [4.615, 6.919, 21.308], [10.336, 3.063, 23.023], [5.368, 1.994, 17.478], [10.148, 0.679, 20.623], [1.422, 6.514, 18.281], [9.53, 2.513, 13.652], [5.087, 1.652, 23.503], [3.337, 8.314, 23.018], [1.585, 5.461, 25.028], [5.085, 5.461, 25.03], [3.122, 8.626, 20.87], [1.586, 1.651, 23.505], [8.587, 3.021, 24.978], [6.633, 2.175, 18.931], [4.175, 0.39, 17.492], [8.582, 5.461, 25.031], [6.834, 5.787, 23.216], [3.737, 3.142, 20.058], [6.839, 8.316, 23.018], [1.585, 8.27, 24.972], [6.838, 0.539, 23.215], [1.586, 0.211, 25.031], [3.592, 5.106, 21.012], [10.335, 4.315, 24.607], [4.484, 3.68, 17.289], [1.39, 1.591, 21.422], [8.851, 6.757, 21.454], [8.588, 1.653, 23.506], [10.333, 5.788, 23.217], [6.783, 6.381, 20.386], [10.2, 0.6, 12.065], [8.561, 3.432, 16.227], [10.331, 2.986, 11.467], [0.421, 5.138, 17.218], [0.867, 9.423, 10.246], [2.068, 2.575, 19.924], [10.088, 9.413, 11.359], [6.426, 8.978, 14.803], [7.506, 0.698, 13.834], [10.195, 2.888, 17.519], [1.724, 4.208, 21.067], [2.937, 8.796, 18.812], [6.902, 8.218, 16.435], [5.31, 5.644, 15.474], [6.598, 1.724, 15.959], [8.602, 9.885, 10.266], [7.985, 9.379, 17.307], [1.562, 10.28, 16.99], [3.177, 5.856, 19.171], [10.177, 8.661, 15.471], [8.116, 2.17, 14.961], [2.695, 6.209, 16.678], [0.863, 1.302, 14.225], [0.946, 3.002, 15.614], [9.502, 1.047, 15.835], [9.962, 0.69, 18.618], [7.084, 9.178, 12.29]]}, "run_times": ["melt and quench of 2 cells with the learned potential PET-MAD, 64 runs (172 atoms): 3,196 to 5,453 s each on 4 vCPUs (AMD EPYC).", "r²SCAN relaxation, 128 runs (172 atoms): 432 to 8,788 s each on 16 vCPUs (AMD EPYC, Intel Xeon).", "HSE06 single point, 4 runs (172 atoms): 599 to 1,943 s each on 16 vCPUs (AMD EPYC, Intel Xeon)."]}